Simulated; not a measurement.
{"formula": "ZnAlON", "space_group": "Pmc2_1", "property": "Seebeck coefficient against doping and temperature", "of": {"carriers": "holes"}, "method": {"name": "Boltzmann equation at a constant relaxation time, on HSE06's bands with spin–orbit coupling, as our own script fitted them to its levels and r²SCAN's", "program": "The DFT code and BoltzTraP2 26.3.1"}, "notes": ["BoltzTraP2 interpolated the bands from 320 k-points that symmetry leaves distinct, and misses further points near the edges by about 1 meV.", "Each mass is that of one parabolic band with as many holes and the same conductivity or Seebeck coefficient.", "The values without an axis are for grains of all orientations side by side.", "While one sign of carrier conducts, the coefficient depends on how the relaxation time changes with energy, and not on its length. The second set of values has scattering in proportion to the density of states, which in doped crystals missed measurements by more, nearly always falling short, and sometimes had the wrong sign.", "Doping only moves the Fermi level in the static crystal's bands, which is crude at 10²¹ per cm³. Phonon drag and polarons are left out, and whether the crystal can be so doped or so heated isn't calculated.", "The remaining notes are on the crystal's structure and ground state.", "The gap of an oxide of Zn, Cd, In or tetravalent Sn in r²SCAN is often half the real one."], "caution": "Some of these results are doubtful; see the notes after them.", "values": {"net_doping_per_cm3": [1e+18, 1e+19, 1e+20, 1e+21], "seebeck_coefficient_microvolt_per_K": {"300 K": [602, 405, 222, 77], "600 K": [705, 507, 312, 134], "900 K": [759, 560, 363, 176]}, "seebeck_coefficient_with_scattering_by_density_of_states_microvolt_per_K": {"300 K": [488, 295, 138, 41], "600 K": [621, 424, 235, 78], "900 K": [685, 487, 292, 112]}, "seebeck_coefficient_by_axis_microvolt_per_K": {"a": {"300 K": [599, 403, 220, 78], "600 K": [706, 508, 313, 139], "900 K": [765, 567, 370, 184]}, "b": {"300 K": [571, 376, 199, 72], "600 K": [685, 487, 293, 121], "900 K": [740, 542, 345, 159]}, "c": {"300 K": [627, 430, 239, 78], "600 K": [715, 517, 320, 137], "900 K": [765, 567, 369, 180]}}, "conductivity_over_relaxation_time_1e18_per_ohm_m_s": {"300 K": [0.026, 0.26, 2.5, 23], "600 K": [0.023, 0.23, 2.2, 20], "900 K": [0.019, 0.19, 1.9, 17]}, "conductivity_over_relaxation_time_by_axis_1e18_per_ohm_m_s": {"a": {"300 K": [0.019, 0.19, 1.8, 16], "600 K": [0.017, 0.17, 1.6, 15], "900 K": [0.014, 0.14, 1.4, 13]}, "b": {"300 K": [0.026, 0.25, 2.3, 17], "600 K": [0.018, 0.18, 1.8, 14], "900 K": [0.014, 0.14, 1.4, 12]}, "c": {"300 K": [0.033, 0.33, 3.5, 35], "600 K": [0.033, 0.33, 3.3, 31], "900 K": [0.029, 0.29, 2.8, 26]}}, "fermi_level_below_the_valence_band_top_eV": {"300 K": [-0.1, -0.04, 0.03, 0.15], "600 K": [-0.28, -0.16, -0.04, 0.12], "900 K": [-0.49, -0.31, -0.13, 0.08]}, "conductivity_mass_in_electron_masses": {"300 K": [1.1, 1.1, 1.1, 1.2], "600 K": [1.2, 1.2, 1.3, 1.4], "900 K": [1.5, 1.5, 1.5, 1.7]}, "seebeck_mass_in_electron_masses": {"300 K": [2.3, 2.3, 2.5, 2.7], "600 K": [2.6, 2.6, 2.6, 2.6], "900 K": [2.6, 2.6, 2.6, 2.6]}, "highest_power_factor_over_relaxation_time_1e10_W_per_m_K2_s": {"300 K": 16, "600 K": 37, "900 K": 52}, "doping_at_that_power_factor_per_cm3": {"300 K": 4e+20, "600 K": 7e+20, "900 K": 1e+21}, "seebeck_coefficient_at_that_power_factor_microvolt_per_K": {"300 K": 129, "600 K": 158, "900 K": 176}, "gap_of_these_bands_eV": 3.44}, "structure": {"cell": {"a": 3.146, "b": 5.514, "c": 5.084}, "sites": [["Zn", "2a", 0, 0.1504, 0], ["Al", "2b", 0.5, 0.3352, 0.4872], ["O", "2b", 0.5, 0.3609, 0.8456], ["N", "2a", 0, 0.1899, 0.3849]], "relaxed_in": "r²SCAN", "starting_structure": "a calculated one from the Open Quantum Materials Database"}, "ground_state": {"method": "r²SCAN", "program": "dft", "energy_above_hull_meV_per_atom": 0, "magnetic_order": "none"}, "notes_on_the_results": {"notes": ["The bands are r²SCAN's, corrected by a fit to HSE06's own levels at 70 k-points. Near the edges the fit misses a point that is left out of it by about 1 meV, on average.", "The bands have a gap of 3.44 eV, against a gap of 2.48 eV in r²SCAN with spin–orbit coupling.", "Within 0.3 eV of their top, the valence bands have maxima at the zone-boundary point k = (0.5, 0.5, 0) (one valley) and at a point near k = (0.5, 0, 0.38) (2 valleys, 0.03 eV lower). Here k is in the reciprocal axes of the conventional cell. Valleys with a barrier of under 15 meV between them count as one.", "The highest power factor is sought among the dopings of 10¹⁷ to 10²¹ per cm³ that give the coefficient the carriers' own sign, and leave the Fermi level within 0.5 eV of the gap. At 900 K it is still rising at one of those limits."], "on_the_method": {"known_error": "In our only tests with gaps over 1 eV in r²SCAN, on three oxides and TiCoSb, whose gaps reach 2.2 eV, it fell short of all 14 measured coefficients, typically by a third."}}, "run_times": {"this_property": ["r²SCAN+SOC single point with band energies, 3 runs (8 atoms, 108 k-points): from 10 s (bands at 90 k-points) to 19 s (bands at 134 k-points) on 16 vCPUs (AMD EPYC), summing to 43 s.", "r²SCAN+SOC single point with band energies, 3 runs (8 atoms, 108 k-points): from 15 s (bands at 6 k-points) to 30 s (bands at 30 k-points) on 4 vCPUs (AMD EPYC), summing to 68 s.", "Gaussian-process model of a hybrid's correction to the bands, 3 runs: 1 to 2 s each on 4 vCPUs (Intel Xeon), summing to 5 s.", "HSE06+SOC single point with band energies, 2 runs (8 atoms, 72 k-points, light settings): 66 s (bands at 28 k-points) and 99 s (bands at 20 k-points) on 16 vCPUs (AMD EPYC).", "BoltzTraP2, band interpolation and Boltzmann transport (8 atoms, 10 bands, 320 irreducible k-points): 8 s on 4 vCPUs (Intel Xeon).", "BoltzTraP2, band interpolation and search for valleys (8 atoms, 10 bands, 320 irreducible k-points): 4 s on 4 vCPUs (Intel Xeon).", "Together these used 61 vCPU-minutes."]}}